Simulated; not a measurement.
{"formula": "Rb2CrCl4", "space_group": "I4/mmm", "property": "plasma frequency and Fermi velocity", "method": {"name": "r²SCAN+U+rVV10 (U = 1 eV on Cr)", "program": "The DFT code and BoltzTraP2 26.3.1", "known_error": "In our tests on 28 metals, its plasma frequencies missed the measured ones by 13% in the median and were mostly too high, most of all in the magnets Fe and FeSn, at 1.7 and 2.6 times the measured."}, "notes": ["BoltzTraP2 interpolated the bands from 264 irreducible k-points. The sums over the Fermi surface are at 300 K, without spin–orbit coupling. The plasma frequency is Drude's, unscreened. All electrons are taken to have one mean free path λ, which isn't calculated. Correlations that make electrons heavier are left out.", "These figures depend on the U, and this method can leave a real Mott insulator metallic.", "These are the figures of the magnetic order that is given, and can change much with that order.", "The remaining notes are on the crystal's structure and ground state.", "r²SCAN+U+rVV10 can choose the wrong magnetic order, or give one to a crystal that really has none."], "caution": "Some of these results are doubtful; see the notes after them.", "values": {"plasma_frequency_eV": 1.57, "rms_fermi_velocity_1e5_m_per_s": 5.07, "resistivity_times_mean_free_path_1e-16_ohm_m2": 106, "lowest_plasma_frequency_eV": 0.17, "highest_plasma_frequency_eV": 1.91, "resistivity_times_mean_free_path_along_best_axis_1e-16_ohm_m2": 70.9, "resistivity_times_mean_free_path_along_worst_axis_1e-16_ohm_m2": null, "spin_polarisation_of_current_percent": 100}, "structure": {"cell": {"a": 5.009, "c": 15.768}, "sites": [["Rb", "4e", 0, 0, 0.36], ["Cr", "2a", 0, 0, 0], ["Cl", "4c", 0, 0.5, 0], ["Cl", "4e", 0, 0, 0.1547]], "relaxed_in": "r²SCAN+U+rVV10 (U = 1 eV on Cr)", "starting_structure": "a calculated one from the Materials Project"}, "ground_state": {"method": "r²SCAN+U+rVV10", "program": "dft", "energy_above_hull_meV_per_atom": 11, "magnetic_order": "ferromagnetic", "kind_of_order_is_decided_in_this_method": false}, "notes_on_the_results": {"notes": ["The plasma frequency is 1.91 eV in the ab plane and 0.17 along c, with a root mean square of 1.57.", "The resistivity times λ is 70.9 × 10⁻¹⁶ Ω m² in the ab plane and 6600 along c, with a harmonic mean of 106. A product of over 999 isn't given as a value, since it is only rough, and the k-mesh's noise can make it far too low.", "The mean plasma frequency is 1.57 eV for the majority spin and 0.00 eV for the minority spin, which add in squares. In these sums the two spins have 0.10 and 0.00 states per eV and atom. With one relaxation time, the current's spin polarisation is 100%, in favour of the majority spin.", "A plasma frequency under 0.2 eV may be mostly the k-mesh's noise.", "The remaining notes are on the crystal's structure and ground state.", "The crystal lies 11 meV per atom above another structure of this formula, one from the Materials Project in space group Cmce.", "The magnetic order is undecided, since the lowest states are too close to rank with confidence.", "The Cr ions lie on a symmetry axis and, by a rough count from the net moment, may have their d level partly filled, and no run started from a Jahn–Teller distortion that alternates from ion to ion. So r²SCAN+U+rVV10 could have missed a gap that needs such a distortion, or an order of the orbitals or charges.", "The crystal comes out as a metal with its U, which suits insulators: a U favours moments, and an order of charges or orbitals that would open a gap can be missed."]}, "run_times": {"this_property": ["r²SCAN+U+rVV10 single point with band energies, 5 runs (7 atoms, 512 k-points, spin-polarised): from 12 s (bands at 46 k-points) to 35 s (bands at 320 k-points) on 16 vCPUs (AMD EPYC), summing to 1.8 min.", "BoltzTraP2, band interpolation and Boltzmann transport, 3 runs (7 atoms, 2 bands): from 3 s (46 irreducible k-points) to 3 s (264 irreducible k-points) on 4 vCPUs (AMD EPYC), summing to 9 s.", "Together these used 29 vCPU-minutes."]}}